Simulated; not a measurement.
{"formula": "CoAuF6", "space_group": "P-1", "property": "magnetic ground state among collinear orders", "method": {"name": "r²SCAN+U+rVV10 (U = 2.3 eV on Co)", "program": "dft", "known_error": "On oxides and halides with a U in our tests, it told rightly whether a magnet has a net moment or is an antiferromagnet in 158 of 184, missed measured ordered moments by 0.3 μB on average, and gave an order to 10 of 11 that really have none. Its competing phases and elements may have used one too. Put on one zero, their energies agreed within 0.13 meV per atom in nine of ten, but about one magnetic run in fifty ended in another state."}, "notes": ["The moments are spins alone, and a site's is that within a sphere whose radius is about 0.4 of its atom's shortest bond.", "A label such as F1 counts that element's sites, in the structure's order.", "The values with spin–orbit coupling rest on a further run, with no atom moved and the spins started along c. All the others leave it out.", "In our tests on five chlorides and bromides, the gap in r²SCAN with a U was up to 1.5 eV too narrow. We have tested no fluoride, whose gap may be several eV too narrow."], "caution": "Some of these results are doubtful; see the notes after them.", "structure": {"cell": {"a": 4.855, "b": 5.247, "c": 5.343, "alpha": 111.47, "beta": 91.17, "gamma": 121.39}, "sites": [["Co", "1a", 0, 0, 0], ["Au", "1f", 0.5, 0, 0.5], ["F", "2i", 0.081, 0.8152, 0.2465], ["F", "2i", 0.2455, 0.8499, 0.7507], ["F", "2i", 0.3731, 0.3923, 0.2036]], "relaxed_in": "r²SCAN+U+rVV10 (U = 2.3 eV on Co)", "starting_structure": "a calculated one from the Alexandria database"}, "values": {"magnetic_order": "antiferromagnetic", "kind_of_order_is_decided_in_this_method": true, "net_moment_μB_per_formula_unit": 0.0, "site_moments_μB": {"Co": [2.97, -2.97], "F1": [0.05, -0.05], "F2": [0.05, -0.05], "F3": [0.22, -0.22]}, "with_spin_orbit": {"sizes_of_spin_moments_μB": {"Co": 2.97, "F": {"from": 0.05, "to": 0.22}}}, "without_it_on_the_same_k_points": {"sizes_of_spin_moments_μB": {"Co": 2.97, "F": {"from": 0.05, "to": 0.22}}}, "list_of_orders": [{"order": "the ground state's order (spins opposed in none of the Co–Co pairs at 4.85 Å, all at 4.96 Å and none at 5.34 Å)", "energy_meV_per_magnetic_atom": -1.5}, {"order": "spins opposed in all of the Co–Co pairs at 4.85 Å, all at 4.96 Å and all at 5.34 Å", "energy_meV_per_magnetic_atom": -0.2}, {"order": "parallel spins", "energy_meV_per_magnetic_atom": 0}, {"order": "spins opposed in all of the Co–Co pairs at 4.85 Å, none at 4.96 Å and all at 5.34 Å", "energy_meV_per_magnetic_atom": 0.3}]}, "ground_state": {"method": "r²SCAN+U+rVV10", "program": "dft", "energy_above_hull_meV_per_atom": 14}, "notes_on_the_results": {"notes": ["By their coarse meshes of k-points, the list's energies can be several meV off.", "Spins are parallel out to 4.85 Å, and opposed in all of the Co–Co pairs at 4.96 Å and in all at 5.25 Å. The spins form alternating (010) layers, 4.0 Å apart.", "This is the lowest state found from 13 collinear starts. The list's distances and energies, per Co, are from rougher runs with fewer k-points, on the structure relaxed from parallel spins. With the full k-points, and relaxed only where that promised a gain, this state lies 1.5 meV per Co below parallel spins. Relaxing this order promised next to no gain, so its structure is the one to which the parallel start relaxed. The list leaves out further states, from +1.3 up.", "The electrons with a U may settle in several states, and this is the lowest that a search found in this cell."]}}